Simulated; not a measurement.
{"material": "AuCu on ZnO(10-10)", "family": "contacts to zinc oxide and gallium oxide", "design": {"semiconductor": "ZnO", "face": "(10-10)", "contact": "AuCu"}, "name": "AuCu on ZnO(10-10)", "semiconductor": "ZnO", "semiconductor_face": "(10-10)", "contact": "AuCu", "contact_structure": "relaxed from COD 9004223", "contact_space_group": "P4/mmm", "spin": "none, so any magnetic order is left out", "terminating_element": null, "segregated_element": null, "method": "Periodic cells of alternating semiconductor and contact, each with two interfaces and its own orientation of the contact, which takes the strain. The learned potential PET-MAD chose each cell's endings and arrangement. Our DFT code then relaxed all but the semiconductor's middle in r²SCAN (PAW, 480 eV). A barrier joins r²SCAN's Fermi level to the bulk's HSE06 band edges through the electrostatic potential in that middle, with spin–orbit coupling in the valence edge. It and the interface energy are means of the cell's two interfaces. The interface energy is against the bulk semiconductor and the strained contact, whose strain energy is the learned potential's, at the chemical potentials given, which are in the middle of any range that is left free, and against the pure element for any added atoms. That with no reservoir has each cell at the potentials that favour it least, of those that the two crystals allow. A relaxation has settled once its forces are under 0.12 eV/Å and the next step promises under 0.03 eV, or once they are under 0.35 eV/Å and two steps have gained under 0.03 eV.", "check_against_measurements": {"summary": "This method failed its comparison with measurements on such contacts. Against published electron barriers of 28 contacts on ZnO and β-Ga₂O₃, it was 0.57 eV off (root mean square), and 0.28 eV too low on average. The difference between two contacts was 0.75 eV off, which is worse than the 0.25 eV of predicting none, as it makes barriers vary with the metal far more than measured ones do. Compounds and interface energies are unchecked. That comparison came before the search was made to favour stoichiometric faces, and a rerun of most of its cases was still worse than predicting none. The calculated gaps of ZnO and β-Ga₂O₃ are only 2.50 and 4.19 eV, against a measured 3.35 (as quoted in Allen's thesis, University of Canterbury, 2008) and 4.88 (as quoted by Mock et al., Physical Review B 96, 245205, 2017), so hole barriers are probably too low. So these values are this method's, and aren't known to be a real contact's.", "properties": {}}, "notes": ["every interface is clean and at 0 K; the search lets the outer 3 to 4 Å of each crystal mix, which for a reactive metal can take up most or all of the contact, as that may be only 11 Å thick", "the search is short and can miss the lowest arrangement, and the barriers have no image lowering or band bending", "the k-mesh is shifted to leave out the zone's centre, so states at a band's very edge aren't sampled; a negative barrier means that the Fermi level lies in the band, and its size is rough", "VASP supplied the band edges' small steps from the k-mesh to the true extrema, and the spin–orbit shift", "in choosing the cells, any more or less O than a stoichiometric face has was priced at whichever end of the semiconductor's range of chemical potentials favours it least"], "caution": "Some of these results are doubtful; see the notes after them.", "electron_barrier_eV": 0.43, "hole_barrier_eV": 2.07, "hse06_band_gap_eV": 2.5, "interface_energy_J_per_m2": 1.17, "interface_energy_with_no_reservoir_J_per_m2": 1.18, "values_are": "means over the cells", "cells_without_a_result": 0, "barrier_standard_error_eV": 0.16, "barrier_standard_error_is": "from the 0.27 eV by which such a contact's cells usually scatter", "chemical_potentials_against_the_elements_eV": {"Zn": -1.64, "O": -1.64, "Au": -0.06, "Cu": -0.06}, "cells": [{"contact_face": "(100)", "contact_strains_percent": [0.9, -4.8], "area_angstrom2": 67.7, "formula": "Au28Cu30O64Zn64", "electron_barrier_eV": 0.2, "hole_barrier_eV": 2.3, "interface_energy_J_per_m2": 1.17, "k_mesh": [4, 4, 1], "largest_force_eV_per_angstrom": 0.076, "relaxation_settled": true, "thickest_mixed_layer_angstrom": 0.0, "contact_atoms": 58, "contact_atoms_over_3.6_angstrom_from_the_semiconductors": 35, "structure_from_the_learned_potential": {"lattice_angstrom": [[-6.478, 0.0, 0.0], [-3.239, -10.451, 0.0], [-2.321, 0.989, 35.244]], "species": ["Cu", "Cu", "Cu", "Cu", "Cu", "Cu", "Cu", "Au", "Au", "Au", "Au", "Au", "Au", "Au", "Cu", "Cu", "Cu", "Cu", "Cu", "Zn", "Zn", "O", "Zn", "O", "O", "O", "Zn", "O", "O", "Zn", "Zn", "O", "O", "Zn", "Zn", "Zn", "Zn", "O", "O", "Zn", "Zn", "O", "O", "O", "O", "O", "O", "Zn", "Zn", "Zn", "Zn", "Zn", "O", "Zn", "O", "Zn", "O", "Zn", "O", "Zn", "O", "Zn", "O", "Zn", "O", "Zn", "O", "Zn", "O", "Zn", "O", "Zn", "O", "Zn", "O", "Zn", "O", "Zn", "O", "Zn", "O", "Zn", "O", "Zn", "O", "Zn", "O", "Zn", "O", "Zn", "O", "Zn", "O", "Zn", "O", "Zn", "O", "Zn", "O", "Zn", "O", "Zn", "O", "Zn", "O", "Zn", "O", "Zn", "O", "Zn", "O", "Zn", "O", "Zn", "O", "Zn", "Zn", "Zn", "Zn", "O", "O", "O", "O", "O", "O", "Zn", "O", "O", "Zn", "Zn", "Zn", "Zn", "Zn", "O", "Zn", "Zn", "O", "O", "O", "O", "O", "O", "Zn", "O", "Zn", "Zn", "Zn", "Cu", "Cu", "Cu", "Cu", "Au", "Au", "Au", "Au", "Au", "Au", "Au", "Cu", "Cu", "Cu", "Cu", "Cu", "Cu", "Cu", "Au", "Au", "Au", "Au", "Au", "Au", "Au", "Cu", "Cu", "Cu", "Cu", "Cu", "Cu", "Cu", "Au", "Au", "Au", "Au", "Au", "Au", "Au"], "cartesian_positions_angstrom": [[-6.977, -9.442, -14.781], [-6.138, -0.453, -14.787], [-6.558, -4.972, -14.676], [-4.27, -3.397, -14.653], [-4.534, -7.981, -14.601], [-2.058, -1.918, -14.634], [-2.339, -6.536, -14.592], [-6.399, -2.599, -13.322], [-6.657, -7.358, -13.247], [-2.223, -4.209, -13.175], [-4.435, -5.69, -13.126], [-4.156, -0.961, -13.125], [-4.936, -10.156, -13.104], [-8.904, -9.008, -13.015], [-6.567, -4.906, -12.07], [-2.054, -2.0, -11.96], [-2.252, -6.609, -11.965], [-4.399, -3.278, -11.843], [-4.527, -8.001, -11.829], [-4.848, -0.089, -10.483], [-4.843, -10.381, -10.366], [-4.819, -2.069, -10.301], [-4.807, -5.291, -10.279], [-8.158, -7.111, -10.147], [-1.616, -1.908, -10.091], [-4.853, -7.234, -10.095], [-1.631, -5.144, -10.029], [-6.525, -9.843, -9.46], [-3.173, -9.875, -9.435], [-6.545, -7.867, -9.356], [-6.438, -2.59, -9.34], [-6.42, -4.58, -9.306], [-3.284, -4.567, -9.259], [-3.24, -2.582, -9.244], [-3.211, -7.91, -9.242], [-3.248, 0.015, -7.534], [-6.467, -0.018, -7.512], [-6.493, -7.23, -7.474], [-6.461, -1.989, -7.467], [-6.463, -5.258, -7.417], [-3.254, -5.252, -7.389], [-3.245, -1.958, -7.411], [-3.241, -7.222, -7.413], [-4.858, -9.837, -6.592], [-8.097, -9.829, -6.57], [-1.613, -4.59, -6.54], [-4.866, -4.592, -6.508], [-1.605, -2.601, -6.526], [-4.88, -7.857, -6.528], [-4.864, -2.609, -6.503], [-8.091, -7.852, -6.504], [-1.618, -5.215, -4.657], [-8.095, -7.194, -4.66], [-4.859, -5.232, -4.638], [-4.861, -7.209, -4.672], [-8.096, -10.44, -4.677], [-4.859, -1.966, -4.655], [-4.859, -10.438, -4.687], [-1.617, -1.969, -4.668], [-3.239, -7.831, -3.74], [-3.239, -9.811, -3.74], [-6.478, -7.831, -3.74], [-6.478, -9.811, -3.74], [-6.478, -2.605, -3.74], [-6.478, -4.585, -3.74], [-3.239, -2.605, -3.74], [-3.239, -4.585, -3.74], [-6.478, -5.218, -1.87], [-6.478, -7.198, -1.87], [-3.239, -5.218, -1.87], [-3.239, -7.198, -1.87], [-6.478, -10.444, -1.87], [-3.239, -1.973, -1.87], [-3.239, -10.444, -1.87], [-6.478, -1.973, -1.87], [-8.097, -7.831, -0.935], [-8.097, -9.811, -0.935], [-4.858, -7.831, -0.935], [-4.858, -9.811, -0.935], [-4.858, -2.605, -0.935], [-4.858, -4.585, -0.935], [-1.619, -2.605, -0.935], [-1.619, -4.585, -0.935], [-4.858, -5.218, 0.935], [-4.858, -7.198, 0.935], [-1.619, -5.218, 0.935], [-8.097, -7.198, 0.935], [-4.858, -10.444, 0.935], [-1.619, -1.973, 0.935], [-8.097, -10.444, 0.935], [-4.858, -1.973, 0.935], [-6.478, -7.831, 1.87], [-6.478, -9.811, 1.87], [-3.239, -7.831, 1.87], [-3.239, -9.811, 1.87], [-3.239, -2.605, 1.87], [-3.239, -4.585, 1.87], [-6.478, -2.605, 1.87], [-6.478, -4.585, 1.87], [-3.239, -5.218, 3.74], [-3.239, -7.198, 3.74], [-6.478, -5.218, 3.74], [-6.478, -7.198, 3.74], [-3.239, -10.444, 3.74], [-6.478, -1.973, 3.74], [-6.478, -10.444, 3.74], [-3.239, -1.973, 3.74], [-4.859, -7.821, 4.687], [-4.855, -9.802, 4.66], [-8.096, -7.826, 4.674], [-8.098, -9.804, 4.651], [-1.617, -2.598, 4.665], [-1.619, -4.577, 4.655], [-4.86, -2.612, 4.658], [-4.862, -4.59, 4.669], [-8.096, -5.226, 6.5], [-4.859, -0.002, 6.496], [-1.593, 0.015, 6.514], [-4.888, -5.229, 6.526], [-4.867, -1.983, 6.536], [-1.606, -1.97, 6.546], [-8.097, -7.204, 6.559], [-4.855, -7.211, 6.584], [-6.476, -9.783, 7.381], [-3.247, -4.594, 7.403], [-3.236, -2.624, 7.424], [-3.214, -9.826, 7.458], [-6.501, -4.602, 7.47], [-6.474, -2.624, 7.472], [-3.226, -7.853, 7.499], [-6.488, -7.81, 7.518], [-3.208, 0.032, 9.203], [-3.214, -5.277, 9.228], [-3.255, -1.948, 9.293], [-6.412, 0.011, 9.33], [-6.577, -5.243, 9.344], [-6.444, -1.972, 9.371], [-3.171, -7.243, 9.408], [-6.53, -7.219, 9.44], [-4.831, -9.73, 10.055], [-4.874, -4.626, 10.083], [-1.693, -4.467, 10.143], [-1.619, -2.486, 10.229], [-8.025, -9.89, 10.26], [-4.834, -2.686, 10.252], [-4.844, -7.763, 10.321], [-8.092, -7.913, 10.471], [-4.216, -0.692, 11.703], [-4.62, -5.439, 11.806], [-5.17, -9.949, 11.927], [-2.437, -4.194, 11.928], [-2.436, -6.581, 12.871], [-2.104, -1.831, 12.932], [-4.6, -3.011, 12.943], [-4.962, -7.629, 13.032], [-7.366, -8.947, 13.078], [-6.749, -4.772, 13.152], [-6.295, -0.327, 13.162], [-4.586, -5.406, 14.446], [-5.206, -9.942, 14.479], [-2.417, -4.016, 14.486], [-4.167, -0.922, 14.529], [-6.596, -2.526, 14.587], [-2.933, -8.495, 14.622], [-7.001, -6.91, 14.651], [-7.247, -9.197, 16.066], [-6.326, -0.268, 16.072], [-2.166, -1.742, 16.036], [-6.773, -4.711, 16.114], [-4.459, -3.229, 16.025], [-2.634, -6.182, 16.049], [-4.942, -7.67, 16.046], [-4.25, -0.993, 17.542], [-6.555, -2.498, 17.575], [-2.389, -3.972, 17.579], [-7.015, -6.942, 17.562], [-4.686, -5.437, 17.576], [-2.857, -8.442, 17.529], [-5.175, -9.933, 17.522], [-7.252, -9.183, 19.036], [-6.342, -0.238, 19.015], [-2.189, -1.725, 19.016], [-6.757, -4.734, 19.128], [-4.486, -3.214, 19.084], [-2.592, -6.209, 19.052], [-4.921, -7.684, 19.025]]}, "structure_relaxed_in_r2scan": {"lattice_angstrom": [[-6.478, 0.0, 0.0], [-3.239, -10.451, 0.0], [-2.334, 1.008, 35.188]], "species": ["Cu", "Cu", "Cu", "Cu", "Cu", "Cu", "Cu", "Au", "Au", "Au", "Au", "Au", "Au", "Au", "Cu", "Cu", "Cu", "Cu", "Cu", "Zn", "Zn", "O", "Zn", "O", "O", "O", "Zn", "O", "O", "Zn", "Zn", "O", "O", "Zn", "Zn", "Zn", "Zn", "O", "O", "Zn", "Zn", "O", "O", "O", "O", "O", "O", "Zn", "Zn", "Zn", "Zn", "Zn", "O", "Zn", "O", "Zn", "O", "Zn", "O", "Zn", "O", "Zn", "O", "Zn", "O", "Zn", "O", "Zn", "O", "Zn", "O", "Zn", "O", "Zn", "O", "Zn", "O", "Zn", "O", "Zn", "O", "Zn", "O", "Zn", "O", "Zn", "O", "Zn", "O", "Zn", "O", "Zn", "O", "Zn", "O", "Zn", "O", "Zn", "O", "Zn", "O", "Zn", "O", "Zn", "O", "Zn", "O", "Zn", "O", "Zn", "O", "Zn", "O", "Zn", "O", "Zn", "Zn", "Zn", "Zn", "O", "O", "O", "O", "O", "O", "Zn", "O", "O", "Zn", "Zn", "Zn", "Zn", "Zn", "O", "Zn", "Zn", "O", "O", "O", "O", "O", "O", "Zn", "O", "Zn", "Zn", "Zn", "Cu", "Cu", "Cu", "Cu", "Au", "Au", "Au", "Au", "Au", "Au", "Au", "Cu", "Cu", "Cu", "Cu", "Cu", "Cu", "Cu", "Au", "Au", "Au", "Au", "Au", "Au", "Au", "Cu", "Cu", "Cu", "Cu", "Cu", "Cu", "Cu", "Au", "Au", "Au", "Au", "Au", "Au", "Au"], "cartesian_positions_angstrom": [[-6.985, -9.458, -14.776], [-6.132, -0.449, -14.787], [-6.555, -4.98, -14.697], [-4.258, -3.388, -14.642], [-4.476, -7.987, -14.556], [-2.062, -1.909, -14.612], [-2.326, -6.547, -14.579], [-6.405, -2.586, -13.315], [-6.632, -7.387, -13.252], [-2.227, -4.198, -13.158], [-4.422, -5.698, -13.103], [-4.147, -0.974, -13.112], [-4.933, -10.155, -13.063], [-8.88, -9.053, -12.942], [-6.563, -4.918, -12.126], [-2.05, -2.0, -11.934], [-2.228, -6.628, -11.984], [-4.413, -3.265, -11.839], [-4.514, -7.981, -11.816], [-4.852, -0.068, -10.532], [-4.847, -10.348, -10.357], [-4.825, -2.04, -10.282], [-4.819, -5.269, -10.287], [-8.161, -7.065, -10.136], [-1.627, -1.868, -10.066], [-4.847, -7.209, -10.072], [-1.628, -5.1, -10.096], [-6.535, -9.82, -9.466], [-3.169, -9.86, -9.437], [-6.551, -7.84, -9.368], [-6.442, -2.566, -9.342], [-6.428, -4.559, -9.313], [-3.278, -4.549, -9.277], [-3.255, -2.561, -9.241], [-3.201, -7.892, -9.243], [-3.254, 0.028, -7.547], [-6.464, -0.011, -7.522], [-6.494, -7.219, -7.468], [-6.463, -1.98, -7.454], [-6.468, -5.246, -7.437], [-3.251, -5.244, -7.413], [-3.25, -1.945, -7.399], [-3.24, -7.213, -7.405], [-4.859, -9.83, -6.596], [-8.098, -9.82, -6.567], [-1.615, -4.582, -6.542], [-4.866, -4.59, -6.515], [-1.609, -2.594, -6.528], [-4.881, -7.851, -6.534], [-4.866, -2.609, -6.503], [-8.09, -7.845, -6.506], [-1.618, -5.213, -4.664], [-8.095, -7.192, -4.656], [-4.859, -5.231, -4.648], [-4.861, -7.208, -4.671], [-8.096, -10.44, -4.681], [-4.86, -1.966, -4.651], [-4.859, -10.436, -4.694], [-1.617, -1.966, -4.664], [-3.239, -7.831, -3.74], [-3.239, -9.811, -3.74], [-6.478, -7.831, -3.74], [-6.478, -9.811, -3.74], [-6.478, -2.605, -3.74], [-6.478, -4.585, -3.74], [-3.239, -2.605, -3.74], [-3.239, -4.585, -3.74], [-6.478, -5.218, -1.87], [-6.478, -7.198, -1.87], [-3.239, -5.218, -1.87], [-3.239, -7.198, -1.87], [-6.478, -10.444, -1.87], [-3.239, -1.973, -1.87], [-3.239, -10.444, -1.87], [-6.478, -1.973, -1.87], [-8.097, -7.831, -0.935], [-8.097, -9.811, -0.935], [-4.858, -7.831, -0.935], [-4.858, -9.811, -0.935], [-4.858, -2.605, -0.935], [-4.858, -4.585, -0.935], [-1.619, -2.605, -0.935], [-1.619, -4.585, -0.935], [-4.858, -5.218, 0.935], [-4.858, -7.198, 0.935], [-1.619, -5.218, 0.935], [-8.097, -7.198, 0.935], [-4.858, -10.444, 0.935], [-1.619, -1.973, 0.935], [-8.097, -10.444, 0.935], [-4.858, -1.973, 0.935], [-6.478, -7.831, 1.87], [-6.478, -9.811, 1.87], [-3.239, -7.831, 1.87], [-3.239, -9.811, 1.87], [-3.239, -2.605, 1.87], [-3.239, -4.585, 1.87], [-6.478, -2.605, 1.87], [-6.478, -4.585, 1.87], [-3.239, -5.218, 3.74], [-3.239, -7.198, 3.74], [-6.478, -5.218, 3.74], [-6.478, -7.198, 3.74], [-3.239, -10.444, 3.74], [-6.478, -1.973, 3.74], [-6.478, -10.444, 3.74], [-3.239, -1.973, 3.74], [-4.859, -7.822, 4.691], [-4.855, -9.804, 4.658], [-8.096, -7.829, 4.677], [-8.098, -9.807, 4.649], [-1.617, -2.6, 4.669], [-1.618, -4.578, 4.654], [-4.86, -2.614, 4.663], [-4.862, -4.593, 4.669], [-8.094, -5.23, 6.503], [-4.859, -0.009, 6.498], [-1.595, 0.011, 6.516], [-4.888, -5.234, 6.532], [-4.869, -1.989, 6.539], [-1.609, -1.974, 6.548], [-8.098, -7.207, 6.559], [-4.857, -7.215, 6.588], [-6.476, -9.784, 7.374], [-3.245, -4.601, 7.4], [-3.238, -2.632, 7.436], [-3.215, -9.831, 7.45], [-6.501, -4.606, 7.469], [-6.478, -2.629, 7.485], [-3.225, -7.86, 7.507], [-6.492, -7.813, 7.531], [-3.214, 0.034, 9.202], [-3.208, -5.283, 9.233], [-3.26, -1.949, 9.298], [-6.414, 0.016, 9.334], [-6.582, -5.24, 9.358], [-6.447, -1.972, 9.38], [-3.173, -7.25, 9.412], [-6.535, -7.219, 9.451], [-4.837, -9.723, 10.048], [-4.87, -4.629, 10.07], [-1.697, -4.443, 10.129], [-1.625, -2.474, 10.248], [-8.026, -9.885, 10.238], [-4.836, -2.69, 10.262], [-4.845, -7.759, 10.325], [-8.095, -7.919, 10.507], [-4.214, -0.667, 11.71], [-4.612, -5.397, 11.824], [-5.162, -9.939, 11.928], [-2.422, -4.211, 11.942], [-2.417, -6.611, 12.826], [-2.09, -1.84, 12.895], [-4.597, -2.978, 12.94], [-4.964, -7.614, 13.012], [-7.36, -8.937, 13.087], [-6.739, -4.77, 13.173], [-6.29, -0.332, 13.159], [-4.549, -5.392, 14.424], [-5.2, -9.933, 14.472], [-2.422, -4.011, 14.481], [-4.14, -0.892, 14.518], [-6.606, -2.525, 14.589], [-2.94, -8.499, 14.627], [-7.006, -6.898, 14.666], [-7.245, -9.184, 16.053], [-6.323, -0.273, 16.058], [-2.166, -1.742, 16.03], [-6.776, -4.697, 16.108], [-4.466, -3.203, 16.012], [-2.636, -6.178, 16.046], [-4.941, -7.652, 16.034], [-4.249, -0.983, 17.521], [-6.558, -2.491, 17.554], [-2.399, -3.959, 17.569], [-7.013, -6.929, 17.521], [-4.685, -5.417, 17.565], [-2.86, -8.432, 17.496], [-5.18, -9.929, 17.503], [-7.263, -9.157, 19.005], [-6.344, -0.22, 18.975], [-2.194, -1.718, 18.995], [-6.762, -4.716, 19.102], [-4.496, -3.203, 19.067], [-2.588, -6.208, 19.024], [-4.925, -7.677, 18.982]]}}, {"contact_face": "(110)", "contact_strains_percent": [-0.3, -4.6], "area_angstrom2": 67.7, "formula": "Au34Cu33O64Zn64", "electron_barrier_eV": 0.45, "hole_barrier_eV": 2.05, "interface_energy_J_per_m2": 1.19, "rough_electron_barriers_at_the_semiconductors_upper_and_lower_faces_from_the_field_in_its_middle_eV": [0.38, 0.52], "k_mesh": [6, 2, 1], "largest_force_eV_per_angstrom": 0.077, "relaxation_settled": true, "thickest_mixed_layer_angstrom": 0.0, "contact_atoms": 67, "contact_atoms_over_3.6_angstrom_from_the_semiconductors": 49, "structure_from_the_learned_potential": {"lattice_angstrom": [[0.0, 5.226, 0.0], [-12.955, 0.0, 0.0], [3.014, -2.6, 37.384]], "species": ["Cu", "Cu", "Au", "Cu", "Cu", "Au", "Cu", "Au", "Au", "Au", "Cu", "Au", "Au", "Au", "Au", "Au", "Cu", "Cu", "Cu", "O", "O", "O", "Zn", "Zn", "Zn", "O", "Zn", "Zn", "Zn", "Zn", "O", "O", "O", "Zn", "O", "O", "O", "Zn", "O", "O", "Zn", "Zn", "Zn", "O", "O", "O", "O", "Zn", "Zn", "Zn", "Zn", "Zn", "O", "Zn", "O", "Zn", "O", "Zn", "O", "Zn", "O", "Zn", "O", "Zn", "O", "Zn", "O", "Zn", "O", "Zn", "O", "Zn", "O", "Zn", "O", "Zn", "O", "Zn", "O", "Zn", "O", "Zn", "O", "Zn", "O", "Zn", "O", "Zn", "O", "Zn", "O", "Zn", "O", "Zn", "O", "Zn", "O", "Zn", "O", "Zn", "O", "Zn", "O", "Zn", "O", "Zn", "O", "Zn", "O", "Zn", "O", "Zn", "O", "Zn", "O", "Zn", "Zn", "Zn", "Zn", "O", "O", "O", "O", "Zn", "Zn", "O", "Zn", "Zn", "O", "O", "O", "O", "O", "Zn", "O", "O", "Zn", "Zn", "Zn", "Zn", "Zn", "Zn", "O", "Zn", "O", "O", "O", "Cu", "Cu", "Cu", "Cu", "Au", "Au", "Au", "Au", "Au", "Cu", "Au", "Au", "Cu", "Au", "Cu", "Cu", "Au", "Cu", "Au", "Au", "Au", "Au", "Au", "Cu", "Cu", "Cu", "Cu", "Cu", "Au", "Au", "Au", "Au", "Au", "Cu", "Cu", "Cu", "Cu", "Cu", "Au", "Au", "Au", "Au", "Au", "Cu", "Cu", "Cu", "Cu", "Cu"], "cartesian_positions_angstrom": [[-9.209, 0.553, -14.736], [-4.158, 4.772, -14.644], [-3.962, 2.169, -14.588], [-1.38, 1.521, -14.475], [-11.947, 3.952, -14.402], [-6.743, 5.012, -14.523], [-6.628, 2.452, -14.426], [-11.683, 1.408, -14.511], [-9.268, 3.152, -14.482], [-1.622, 4.084, -14.49], [-5.475, 1.069, -12.59], [-10.345, 4.944, -12.552], [-8.08, 1.314, -12.486], [-5.096, 3.668, -12.464], [-2.96, 0.555, -12.459], [-0.161, 0.281, -12.399], [-7.833, 3.868, -12.271], [-1.386, 2.783, -12.203], [-11.517, 2.522, -12.146], [-11.37, 3.172, -10.296], [-1.595, 3.207, -10.29], [-8.087, 3.337, -10.293], [-4.82, 0.051, -10.266], [-1.64, 5.175, -10.22], [-11.397, 5.163, -10.195], [-4.85, 3.316, -10.168], [-8.122, 0.077, -10.16], [-9.702, 2.634, -9.405], [-3.23, 2.621, -9.367], [-6.484, 2.668, -9.365], [-6.455, 0.684, -9.343], [-9.777, 0.648, -9.312], [-3.222, 0.644, -9.292], [-0.017, 2.568, -9.316], [-0.027, 0.589, -9.272], [-9.717, 3.236, -7.514], [-3.228, 3.235, -7.477], [-6.469, 5.235, -7.459], [-6.486, 3.258, -7.474], [-12.952, 3.216, -7.464], [-9.722, 5.214, -7.431], [-3.244, 5.209, -7.423], [-0.008, 5.19, -7.392], [-8.097, 0.638, -6.548], [-4.862, 0.641, -6.535], [-11.335, 0.623, -6.522], [-1.627, 0.623, -6.516], [-4.86, 2.624, -6.55], [-8.102, 2.622, -6.547], [-11.318, 2.602, -6.543], [-1.626, 2.6, -6.528], [-4.86, 0.005, -4.661], [-4.858, 3.248, -4.678], [-1.621, -0.002, -4.646], [-1.618, 3.245, -4.669], [-11.335, -0.002, -4.649], [-11.333, 3.242, -4.68], [-8.095, 0.007, -4.667], [-8.1, 3.248, -4.68], [-6.478, 2.62, -3.74], [-6.478, 0.64, -3.74], [-3.239, 2.62, -3.74], [-3.239, 0.64, -3.74], [0.0, 2.62, -3.74], [0.0, 0.64, -3.74], [-9.716, 2.62, -3.74], [-9.716, 0.64, -3.74], [-3.239, 0.008, -1.87], [-3.239, 3.253, -1.87], [0.0, 0.008, -1.87], [0.0, 3.253, -1.87], [-9.716, 0.008, -1.87], [-9.716, 3.253, -1.87], [-6.478, 0.008, -1.87], [-6.478, 3.253, -1.87], [-4.858, 2.62, -0.935], [-4.858, 0.64, -0.935], [-1.619, 2.62, -0.935], [-1.619, 0.64, -0.935], [-11.336, 2.62, -0.935], [-11.336, 0.64, -0.935], [-8.097, 2.62, -0.935], [-8.097, 0.64, -0.935], [-1.619, 0.008, 0.935], [-1.619, 3.253, 0.935], [-11.336, 0.008, 0.935], [-11.336, 3.253, 0.935], [-8.097, 0.008, 0.935], [-8.097, 3.253, 0.935], [-4.858, 0.008, 0.935], [-4.858, 3.253, 0.935], [-3.239, 2.62, 1.87], [-3.239, 0.64, 1.87], [0.0, 2.62, 1.87], [0.0, 0.64, 1.87], [-9.716, 2.62, 1.87], [-9.716, 0.64, 1.87], [-6.478, 2.62, 1.87], [-6.478, 0.64, 1.87], [0.0, 0.008, 3.74], [0.0, 3.253, 3.74], [-9.716, 0.008, 3.74], [-9.716, 3.253, 3.74], [-6.478, 0.008, 3.74], [-6.478, 3.253, 3.74], [-3.239, 0.008, 3.74], [-3.239, 3.253, 3.74], [-1.622, 2.616, 4.654], [-1.62, 0.635, 4.678], [-11.335, 2.609, 4.641], [-11.337, 0.631, 4.674], [-8.094, 2.613, 4.656], [-8.095, 0.631, 4.682], [-4.859, 2.622, 4.667], [-4.859, 0.637, 4.683], [-11.344, 5.214, 6.536], [-8.072, 5.219, 6.548], [-1.634, 5.233, 6.545], [-4.861, 5.243, 6.553], [-11.332, 3.236, 6.511], [-1.632, 3.253, 6.526], [-8.081, 3.239, 6.53], [-4.864, 3.26, 6.543], [-9.711, 2.578, 7.39], [-0.002, 2.592, 7.383], [-9.713, 0.604, 7.462], [-3.246, 2.629, 7.452], [-6.472, 2.612, 7.462], [-0.005, 0.62, 7.482], [-3.242, 0.65, 7.494], [-6.472, 0.631, 7.52], [-12.941, 3.254, 9.253], [-9.722, 3.197, 9.272], [-9.718, 5.177, 9.316], [-3.231, 3.31, 9.327], [-6.505, 3.268, 9.344], [-0.02, 5.231, 9.364], [-3.257, 0.07, 9.383], [-6.433, 5.259, 9.414], [-11.357, 2.564, 10.179], [-1.581, 2.637, 10.174], [-8.135, 2.548, 10.206], [-11.325, 0.596, 10.245], [-4.861, 2.729, 10.26], [-8.117, 0.552, 10.291], [-1.622, 0.678, 10.287], [-4.838, 0.752, 10.317], [-8.118, 4.998, 12.101], [-11.238, 0.207, 12.155], [-1.884, 0.657, 12.247], [-4.606, 1.238, 12.314], [-9.995, 2.972, 12.366], [-12.779, 3.161, 12.374], [-2.589, 3.274, 12.478], [-7.282, 2.254, 12.622], [-5.219, 3.935, 12.663], [-3.491, -0.047, 14.278], [-11.587, 1.5, 14.398], [-0.876, 4.811, 14.412], [-8.96, 1.289, 14.358], [-8.489, 3.99, 14.473], [-11.221, 4.156, 14.399], [-1.282, 2.146, 14.399], [-6.162, 0.602, 14.474], [-3.954, 2.396, 14.532], [-7.477, 2.221, 16.476], [-4.978, 4.076, 16.36], [-12.716, 3.171, 16.489], [-10.107, 0.111, 16.514], [-2.377, 1.04, 16.462], [-7.491, 4.848, 16.652], [-4.935, 1.486, 16.599], [-12.715, 0.566, 16.632], [-10.081, 2.728, 16.375], [-2.411, 3.632, 16.321], [-6.227, 0.601, 18.668], [-3.603, 2.641, 18.588], [-11.326, 1.746, 18.622], [-8.889, 3.694, 18.635], [-1.151, 4.614, 18.587], [-6.227, 3.216, 18.629], [-3.7, 0.005, 18.508], [-11.456, 4.352, 18.622], [-8.79, 1.094, 18.592], [-1.024, 2.012, 18.614], [-4.857, 4.271, 20.712], [-2.413, 0.951, 20.68], [-10.099, 0.143, 20.749], [-7.61, 2.129, 20.74], [-12.69, 3.194, 20.725], [-4.984, 1.656, 20.707], [-2.349, 3.561, 20.8], [-10.128, 2.759, 20.904], [-7.486, 4.747, 20.688], [-12.724, 0.585, 20.616]]}, "structure_relaxed_in_r2scan": {"lattice_angstrom": [[0.0, 5.226, 0.0], [-12.955, 0.0, 0.0], [3.027, -2.613, 37.344]], "species": ["Cu", "Cu", "Au", "Cu", "Cu", "Au", "Cu", "Au", "Au", "Au", "Cu", "Au", "Au", "Au", "Au", "Au", "Cu", "Cu", "Cu", "O", "O", "O", "Zn", "Zn", "Zn", "O", "Zn", "Zn", "Zn", "Zn", "O", "O", "O", "Zn", "O", "O", "O", "Zn", "O", "O", "Zn", "Zn", "Zn", "O", "O", "O", "O", "Zn", "Zn", "Zn", "Zn", "Zn", "O", "Zn", "O", "Zn", "O", "Zn", "O", "Zn", "O", "Zn", "O", "Zn", "O", "Zn", "O", "Zn", "O", "Zn", "O", "Zn", "O", "Zn", "O", "Zn", "O", "Zn", "O", "Zn", "O", "Zn", "O", "Zn", "O", "Zn", "O", "Zn", "O", "Zn", "O", "Zn", "O", "Zn", "O", "Zn", "O", "Zn", "O", "Zn", "O", "Zn", "O", "Zn", "O", "Zn", "O", "Zn", "O", "Zn", "O", "Zn", "O", "Zn", "O", "Zn", "Zn", "Zn", "Zn", "O", "O", "O", "O", "Zn", "Zn", "O", "Zn", "Zn", "O", "O", "O", "O", "O", "Zn", "O", "O", "Zn", "Zn", "Zn", "Zn", "Zn", "Zn", "O", "Zn", "O", "O", "O", "Cu", "Cu", "Cu", "Cu", "Au", "Au", "Au", "Au", "Au", "Cu", "Au", "Au", "Cu", "Au", "Cu", "Cu", "Au", "Cu", "Au", "Au", "Au", "Au", "Au", "Cu", "Cu", "Cu", "Cu", "Cu", "Au", "Au", "Au", "Au", "Au", "Cu", "Cu", "Cu", "Cu", "Cu", "Au", "Au", "Au", "Au", "Au", "Cu", "Cu", "Cu", "Cu", "Cu"], "cartesian_positions_angstrom": [[-9.213, 0.569, -14.788], [-4.173, 4.78, -14.651], [-3.952, 2.184, -14.573], [-1.385, 1.523, -14.484], [-11.96, 3.969, -14.403], [-6.759, 4.994, -14.516], [-6.622, 2.442, -14.407], [-11.682, 1.425, -14.522], [-9.276, 3.161, -14.469], [-1.638, 4.083, -14.49], [-5.451, 1.079, -12.619], [-10.358, 4.988, -12.579], [-8.065, 1.279, -12.504], [-5.127, 3.677, -12.465], [-2.95, 0.534, -12.466], [-0.163, 0.282, -12.431], [-7.884, 3.818, -12.256], [-1.371, 2.773, -12.188], [-11.51, 2.547, -12.148], [-11.371, 3.174, -10.278], [-1.592, 3.221, -10.277], [-8.089, 3.372, -10.262], [-4.797, 0.078, -10.279], [-1.632, 5.196, -10.249], [-11.399, 5.172, -10.232], [-4.844, 3.345, -10.153], [-8.121, 0.108, -10.184], [-9.701, 2.639, -9.413], [-3.227, 2.628, -9.377], [-6.481, 2.684, -9.377], [-6.446, 0.698, -9.347], [-9.781, 0.653, -9.311], [-3.207, 0.653, -9.277], [-0.016, 2.564, -9.32], [-0.022, 0.586, -9.269], [-9.719, 3.241, -7.503], [-3.226, 3.24, -7.467], [-6.466, 5.242, -7.481], [-6.486, 3.267, -7.466], [-12.954, 3.216, -7.454], [-9.723, 5.218, -7.45], [-3.241, 5.211, -7.432], [-0.007, 5.189, -7.407], [-8.096, 0.64, -6.548], [-4.862, 0.644, -6.529], [-11.335, 0.623, -6.518], [-1.622, 0.623, -6.509], [-4.861, 2.626, -6.557], [-8.101, 2.624, -6.554], [-11.319, 2.601, -6.547], [-1.626, 2.598, -6.531], [-4.86, 0.004, -4.67], [-4.858, 3.25, -4.672], [-1.621, -0.004, -4.651], [-1.618, 3.245, -4.662], [-11.335, -0.004, -4.656], [-11.334, 3.244, -4.673], [-8.095, 0.008, -4.679], [-8.099, 3.251, -4.674], [-6.478, 2.62, -3.74], [-6.478, 0.64, -3.74], [-3.239, 2.62, -3.74], [-3.239, 0.64, -3.74], [0.0, 2.62, -3.74], [0.0, 0.64, -3.74], [-9.716, 2.62, -3.74], [-9.716, 0.64, -3.74], [-3.239, 0.008, -1.87], [-3.239, 3.253, -1.87], [0.0, 0.008, -1.87], [0.0, 3.253, -1.87], [-9.716, 0.008, -1.87], [-9.716, 3.253, -1.87], [-6.478, 0.008, -1.87], [-6.478, 3.253, -1.87], [-4.858, 2.62, -0.935], [-4.858, 0.64, -0.935], [-1.619, 2.62, -0.935], [-1.619, 0.64, -0.935], [-11.336, 2.62, -0.935], [-11.336, 0.64, -0.935], [-8.097, 2.62, -0.935], [-8.097, 0.64, -0.935], [-1.619, 0.008, 0.935], [-1.619, 3.253, 0.935], [-11.336, 0.008, 0.935], [-11.336, 3.253, 0.935], [-8.097, 0.008, 0.935], [-8.097, 3.253, 0.935], [-4.858, 0.008, 0.935], [-4.858, 3.253, 0.935], [-3.239, 2.62, 1.87], [-3.239, 0.64, 1.87], [0.0, 2.62, 1.87], [0.0, 0.64, 1.87], [-9.716, 2.62, 1.87], [-9.716, 0.64, 1.87], [-6.478, 2.62, 1.87], [-6.478, 0.64, 1.87], [0.0, 0.008, 3.74], [0.0, 3.253, 3.74], [-9.716, 0.008, 3.74], [-9.716, 3.253, 3.74], [-6.478, 0.008, 3.74], [-6.478, 3.253, 3.74], [-3.239, 0.008, 3.74], [-3.239, 3.253, 3.74], [-1.622, 2.615, 4.662], [-1.62, 0.636, 4.674], [-11.335, 2.607, 4.648], [-11.336, 0.631, 4.67], [-8.094, 2.612, 4.664], [-8.095, 0.632, 4.679], [-4.859, 2.621, 4.677], [-4.859, 0.639, 4.68], [-11.342, 5.212, 6.543], [-8.07, 5.218, 6.556], [-1.631, 5.233, 6.553], [-4.86, 5.243, 6.561], [-11.331, 3.235, 6.509], [-1.633, 3.254, 6.522], [-8.083, 3.238, 6.53], [-4.865, 3.26, 6.543], [-9.712, 2.576, 7.409], [-0.003, 2.593, 7.401], [-9.711, 0.603, 7.46], [-3.244, 2.632, 7.47], [-6.474, 2.616, 7.484], [-0.002, 0.622, 7.477], [-3.24, 0.656, 7.488], [-6.471, 0.636, 7.518], [-12.944, 3.257, 9.248], [-9.724, 3.195, 9.274], [-9.716, 5.176, 9.332], [-3.231, 3.317, 9.326], [-6.512, 3.272, 9.349], [-0.018, 5.232, 9.38], [-3.255, 0.076, 9.397], [-6.43, 5.266, 9.431], [-11.358, 2.585, 10.216], [-1.579, 2.659, 10.216], [-8.144, 2.556, 10.245], [-11.321, 0.611, 10.237], [-4.862, 2.749, 10.278], [-8.115, 0.558, 10.286], [-1.618, 0.694, 10.275], [-4.834, 0.779, 10.309], [-8.056, 4.985, 12.11], [-11.217, 0.186, 12.151], [-1.922, 0.686, 12.242], [-4.611, 1.246, 12.325], [-10.002, 2.958, 12.417], [-12.771, 3.16, 12.39], [-2.568, 3.296, 12.52], [-7.293, 2.289, 12.648], [-5.197, 3.931, 12.656], [-3.509, -0.043, 14.286], [-11.579, 1.486, 14.403], [-0.891, 4.83, 14.404], [-8.937, 1.305, 14.387], [-8.498, 4.005, 14.493], [-11.254, 4.146, 14.422], [-1.258, 2.159, 14.416], [-6.171, 0.586, 14.453], [-3.955, 2.399, 14.535], [-7.454, 2.231, 16.466], [-4.982, 4.069, 16.347], [-12.723, 3.163, 16.482], [-10.107, 0.099, 16.501], [-2.368, 1.053, 16.454], [-7.485, 4.848, 16.671], [-4.929, 1.483, 16.586], [-12.712, 0.558, 16.655], [-10.074, 2.713, 16.34], [-2.412, 3.645, 16.29], [-6.212, 0.625, 18.651], [-3.583, 2.656, 18.575], [-11.29, 1.786, 18.603], [-8.922, 3.66, 18.615], [-1.175, 4.569, 18.572], [-6.228, 3.238, 18.63], [-3.696, 0.021, 18.466], [-11.481, 4.396, 18.613], [-8.779, 1.054, 18.56], [-0.994, 1.967, 18.614], [-4.821, 4.316, 20.68], [-2.426, 0.937, 20.657], [-10.087, 0.144, 20.726], [-7.631, 2.095, 20.704], [-12.684, 3.193, 20.702], [-4.999, 1.703, 20.676], [-2.337, 3.545, 20.811], [-10.128, 2.757, 20.906], [-7.462, 4.708, 20.635], [-12.726, 0.587, 20.568]]}}, {"contact_face": "(101)", "contact_strains_percent": [3.0, -5.7], "area_angstrom2": 50.8, "formula": "Au24Cu24O48Zn48", "electron_barrier_eV": 0.63, "hole_barrier_eV": 1.86, "interface_energy_J_per_m2": 1.15, "k_mesh": [6, 4, 1], "largest_force_eV_per_angstrom": 0.074, "relaxation_settled": true, "thickest_mixed_layer_angstrom": 0.0, "contact_atoms": 48, "contact_atoms_over_3.6_angstrom_from_the_semiconductors": 32, "structure_from_the_learned_potential": {"lattice_angstrom": [[0.0, 5.226, 0.0], [-9.716, 0.0, 0.0], [2.282, -0.891, 36.444]], "species": ["Cu", "Cu", "Cu", "Cu", "Au", "Au", "Au", "Au", "Au", "Au", "Au", "Au", "Cu", "Cu", "Cu", "Cu", "Zn", "O", "O", "Zn", "Zn", "O", "Zn", "O", "O", "Zn", "Zn", "O", "Zn", "O", "Zn", "O", "O", "Zn", "O", "O", "O", "Zn", "Zn", "Zn", "Zn", "O", "Zn", "O", "Zn", "O", "Zn", "O", "Zn", "O", "Zn", "O", "Zn", "O", "Zn", "O", "Zn", "O", "Zn", "O", "Zn", "O", "Zn", "O", "Zn", "O", "Zn", "O", "Zn", "O", "Zn", "O", "Zn", "O", "Zn", "O", "Zn", "O", "Zn", "O", "Zn", "O", "Zn", "O", "Zn", "O", "Zn", "O", "Zn", "Zn", "Zn", "O", "O", "O", "Zn", "O", "O", "Zn", "O", "Zn", "Zn", "O", "Zn", "O", "O", "Zn", "O", "Zn", "Zn", "O", "O", "Zn", "Cu", "Cu", "Cu", "Au", "Cu", "Au", "Au", "Au", "Au", "Au", "Au", "Cu", "Au", "Cu", "Cu", "Cu", "Au", "Au", "Au", "Au", "Cu", "Cu", "Cu", "Cu", "Au", "Au", "Au", "Au", "Cu", "Cu", "Cu", "Cu"], "cartesian_positions_angstrom": [[-0.086, 0.424, -15.012], [-2.534, 4.382, -14.993], [-4.983, 3.046, -14.97], [-7.401, 1.709, -14.961], [-4.964, 0.434, -14.781], [-7.402, 4.3, -14.683], [-2.535, 1.795, -14.654], [-0.099, 3.028, -14.492], [-1.354, 5.146, -12.728], [-3.78, 3.763, -12.683], [-8.577, 0.976, -12.634], [-6.132, 2.307, -12.649], [-6.158, 4.968, -12.473], [-3.79, 1.117, -12.413], [-8.474, 3.562, -12.222], [-1.432, 2.514, -12.158], [-4.844, 5.216, -10.262], [-1.601, 3.162, -10.277], [-8.149, 3.313, -10.256], [-8.086, 0.052, -10.2], [-1.621, 5.138, -10.173], [-4.85, 3.287, -10.159], [-6.494, 2.653, -9.393], [-6.462, 0.672, -9.337], [-3.228, 0.618, -9.328], [-3.248, 2.597, -9.341], [-9.709, 2.597, -9.31], [-0.014, 0.621, -9.303], [-6.472, 5.223, -7.459], [-6.492, 3.249, -7.487], [-3.246, 5.208, -7.436], [-3.228, 3.235, -7.466], [-0.001, 3.233, -7.456], [-9.714, 5.208, -7.416], [-8.089, 0.631, -6.536], [-4.861, 0.637, -6.539], [-1.624, 0.623, -6.531], [-4.869, 2.622, -6.554], [-8.086, 2.613, -6.531], [-1.623, 2.603, -6.524], [-4.859, 0.006, -4.663], [-4.859, 3.249, -4.68], [-1.62, 0.002, -4.654], [-1.619, 3.249, -4.666], [-8.095, 0.005, -4.659], [-8.097, 3.251, -4.669], [-6.478, 2.62, -3.74], [-6.478, 0.64, -3.74], [-3.239, 2.62, -3.74], [-3.239, 0.64, -3.74], [0.0, 2.62, -3.74], [0.0, 0.64, -3.74], [-3.239, 0.008, -1.87], [-3.239, 3.253, -1.87], [0.0, 0.008, -1.87], [0.0, 3.253, -1.87], [-6.478, 0.008, -1.87], [-6.478, 3.253, -1.87], [-4.858, 2.62, -0.935], [-4.858, 0.64, -0.935], [-1.619, 2.62, -0.935], [-1.619, 0.64, -0.935], [-8.097, 2.62, -0.935], [-8.097, 0.64, -0.935], [-1.619, 0.008, 0.935], [-1.619, 3.253, 0.935], [-8.097, 0.008, 0.935], [-8.097, 3.253, 0.935], [-4.858, 0.008, 0.935], [-4.858, 3.253, 0.935], [-3.239, 2.62, 1.87], [-3.239, 0.64, 1.87], [0.0, 2.62, 1.87], [0.0, 0.64, 1.87], [-6.478, 2.62, 1.87], [-6.478, 0.64, 1.87], [0.0, 0.008, 3.74], [0.0, 3.253, 3.74], [-6.478, 0.008, 3.74], [-6.478, 3.253, 3.74], [-3.239, 0.008, 3.74], [-3.239, 3.253, 3.74], [-1.617, 2.62, 4.66], [-1.62, 0.64, 4.668], [-8.098, 2.62, 4.665], [-8.098, 0.638, 4.679], [-4.859, 2.617, 4.655], [-4.858, 0.638, 4.665], [-4.862, 5.221, 6.524], [-1.609, 5.232, 6.532], [-8.11, 5.24, 6.554], [-8.099, 3.255, 6.539], [-4.861, 3.24, 6.53], [-1.609, 3.249, 6.535], [-3.233, 2.602, 7.417], [-3.241, 0.628, 7.455], [-6.466, 0.628, 7.463], [-6.484, 2.602, 7.437], [-0.015, 0.643, 7.487], [-9.709, 2.617, 7.462], [-3.228, 5.221, 9.311], [-3.248, 3.245, 9.301], [-6.486, 5.219, 9.337], [-9.698, 3.296, 9.338], [-6.464, 3.241, 9.327], [-0.016, 5.278, 9.394], [-8.086, 0.685, 10.156], [-4.855, 2.538, 10.168], [-1.605, 2.681, 10.207], [-1.671, 0.715, 10.256], [-4.838, 0.562, 10.274], [-8.082, 2.615, 10.261], [-4.676, 5.14, 12.15], [-2.001, 0.965, 12.222], [-7.04, 3.752, 12.41], [-9.387, 4.941, 12.655], [-9.41, 2.373, 12.474], [-7.037, 1.175, 12.662], [-2.118, 3.61, 12.632], [-4.612, 2.552, 12.722], [-3.372, 0.491, 14.496], [-5.796, 4.461, 14.64], [-0.954, 1.751, 14.689], [-8.234, 0.493, 14.963], [-8.23, 3.106, 14.776], [-0.959, 4.386, 14.954], [-5.822, 1.823, 14.983], [-3.362, 3.113, 15.005], [-2.408, 4.238, 17.212], [-9.691, 0.313, 17.21], [-4.848, 2.936, 17.214], [-7.272, 1.628, 17.236], [-2.433, 1.605, 16.89], [-9.73, 2.918, 16.928], [-4.796, 0.324, 16.867], [-7.23, 4.253, 16.92], [-1.228, 2.344, 19.233], [-8.505, 3.64, 19.22], [-3.654, 1.031, 19.215], [-6.067, 4.941, 19.216], [-1.187, 4.973, 19.514], [-8.497, 1.046, 19.572], [-3.68, 3.637, 19.506], [-6.13, 2.323, 19.565]]}, "structure_relaxed_in_r2scan": {"lattice_angstrom": [[0.0, 5.226, 0.0], [-9.716, 0.0, 0.0], [2.302, -0.905, 36.432]], "species": ["Cu", "Cu", "Cu", "Cu", "Au", "Au", "Au", "Au", "Au", "Au", "Au", "Au", "Cu", "Cu", "Cu", "Cu", "Zn", "O", "O", "Zn", "Zn", "O", "Zn", "O", "O", "Zn", "Zn", "O", "Zn", "O", "Zn", "O", "O", "Zn", "O", "O", "O", "Zn", "Zn", "Zn", "Zn", "O", "Zn", "O", "Zn", "O", "Zn", "O", "Zn", "O", "Zn", "O", "Zn", "O", "Zn", "O", "Zn", "O", "Zn", "O", "Zn", "O", "Zn", "O", "Zn", "O", "Zn", "O", "Zn", "O", "Zn", "O", "Zn", "O", "Zn", "O", "Zn", "O", "Zn", "O", "Zn", "O", "Zn", "O", "Zn", "O", "Zn", "O", "Zn", "Zn", "Zn", "O", "O", "O", "Zn", "O", "O", "Zn", "O", "Zn", "Zn", "O", "Zn", "O", "O", "Zn", "O", "Zn", "Zn", "O", "O", "Zn", "Cu", "Cu", "Cu", "Au", "Cu", "Au", "Au", "Au", "Au", "Au", "Au", "Cu", "Au", "Cu", "Cu", "Cu", "Au", "Au", "Au", "Au", "Cu", "Cu", "Cu", "Cu", "Au", "Au", "Au", "Au", "Cu", "Cu", "Cu", "Cu"], "cartesian_positions_angstrom": [[-0.082, 0.425, -15.029], [-2.517, 4.393, -15.016], [-4.974, 3.05, -15.002], [-7.412, 1.704, -15.0], [-4.971, 0.437, -14.765], [-7.408, 4.297, -14.656], [-2.55, 1.816, -14.641], [-0.11, 3.035, -14.452], [-1.374, 5.178, -12.755], [-3.788, 3.778, -12.718], [-8.572, 0.986, -12.664], [-6.14, 2.335, -12.714], [-6.159, 5.002, -12.459], [-3.805, 1.128, -12.414], [-8.455, 3.573, -12.19], [-1.463, 2.533, -12.126], [-4.835, 5.222, -10.282], [-1.597, 3.172, -10.251], [-8.149, 3.331, -10.236], [-8.074, 0.071, -10.228], [-1.61, 5.144, -10.196], [-4.846, 3.309, -10.106], [-6.492, 2.659, -9.396], [-6.46, 0.676, -9.336], [-3.215, 0.616, -9.329], [-3.248, 2.598, -9.342], [-9.704, 2.595, -9.313], [-0.003, 0.619, -9.309], [-6.47, 5.223, -7.474], [-6.496, 3.251, -7.472], [-3.244, 5.206, -7.453], [-3.223, 3.235, -7.449], [-0.001, 3.235, -7.447], [-9.71, 5.207, -7.433], [-8.089, 0.632, -6.534], [-4.858, 0.637, -6.539], [-1.62, 0.622, -6.53], [-4.869, 2.622, -6.56], [-8.088, 2.611, -6.531], [-1.621, 2.6, -6.524], [-4.859, 0.004, -4.673], [-4.859, 3.248, -4.675], [-1.62, 0.0, -4.663], [-1.618, 3.248, -4.659], [-8.095, 0.003, -4.667], [-8.098, 3.251, -4.662], [-6.478, 2.62, -3.74], [-6.478, 0.64, -3.74], [-3.239, 2.62, -3.74], [-3.239, 0.64, -3.74], [0.0, 2.62, -3.74], [0.0, 0.64, -3.74], [-3.239, 0.008, -1.87], [-3.239, 3.253, -1.87], [0.0, 0.008, -1.87], [0.0, 3.253, -1.87], [-6.478, 0.008, -1.87], [-6.478, 3.253, -1.87], [-4.858, 2.62, -0.935], [-4.858, 0.64, -0.935], [-1.619, 2.62, -0.935], [-1.619, 0.64, -0.935], [-8.097, 2.62, -0.935], [-8.097, 0.64, -0.935], [-1.619, 0.008, 0.935], [-1.619, 3.253, 0.935], [-8.097, 0.008, 0.935], [-8.097, 3.253, 0.935], [-4.858, 0.008, 0.935], [-4.858, 3.253, 0.935], [-3.239, 2.62, 1.87], [-3.239, 0.64, 1.87], [0.0, 2.62, 1.87], [0.0, 0.64, 1.87], [-6.478, 2.62, 1.87], [-6.478, 0.64, 1.87], [0.0, 0.008, 3.74], [0.0, 3.253, 3.74], [-6.478, 0.008, 3.74], [-6.478, 3.253, 3.74], [-3.239, 0.008, 3.74], [-3.239, 3.253, 3.74], [-1.617, 2.617, 4.666], [-1.62, 0.639, 4.661], [-8.098, 2.618, 4.673], [-8.098, 0.637, 4.674], [-4.859, 2.614, 4.663], [-4.857, 0.637, 4.659], [-4.859, 5.217, 6.525], [-1.61, 5.229, 6.531], [-8.108, 5.239, 6.56], [-8.098, 3.255, 6.538], [-4.859, 3.239, 6.53], [-1.612, 3.249, 6.532], [-3.231, 2.6, 7.432], [-3.239, 0.628, 7.446], [-6.462, 0.629, 7.448], [-6.484, 2.6, 7.452], [-0.019, 0.645, 7.47], [-9.71, 2.617, 7.475], [-3.221, 5.216, 9.313], [-3.242, 3.241, 9.306], [-6.488, 5.22, 9.341], [-9.705, 3.3, 9.332], [-6.457, 3.24, 9.328], [-0.016, 5.283, 9.396], [-8.085, 0.711, 10.101], [-4.85, 2.539, 10.185], [-1.6, 2.696, 10.239], [-1.67, 0.73, 10.237], [-4.834, 0.569, 10.247], [-8.083, 2.624, 10.277], [-4.709, 5.155, 12.117], [-1.981, 0.969, 12.196], [-7.06, 3.762, 12.402], [-9.395, 4.967, 12.718], [-9.415, 2.404, 12.462], [-7.047, 1.191, 12.703], [-2.116, 3.608, 12.664], [-4.634, 2.573, 12.749], [-3.374, 0.498, 14.453], [-5.8, 4.479, 14.618], [-0.947, 1.739, 14.673], [-8.231, 0.499, 14.997], [-8.23, 3.111, 14.762], [-0.988, 4.376, 14.99], [-5.819, 1.835, 15.019], [-3.372, 3.122, 15.023], [-2.416, 4.239, 17.235], [-9.702, 0.324, 17.217], [-4.858, 2.946, 17.232], [-7.288, 1.652, 17.253], [-2.432, 1.611, 16.862], [-9.733, 2.928, 16.906], [-4.785, 0.333, 16.841], [-7.224, 4.272, 16.899], [-1.208, 2.327, 19.204], [-8.491, 3.637, 19.193], [-3.629, 0.998, 19.187], [-6.048, 4.923, 19.188], [-1.17, 4.956, 19.524], [-8.49, 1.034, 19.585], [-3.673, 3.605, 19.52], [-6.126, 2.304, 19.58]]}}], "notes_on_the_results": {"notes": ["at electron barriers under 0.37 eV the Fermi level is inside r²SCAN's own conduction band, whose electrons may hold the barrier up"]}, "run_times": ["structure search with the learned potential PET-MAD, 3 runs (144 to 195 atoms): 961 to 1,222 s each on 16 vCPUs (AMD EPYC).", "r²SCAN relaxation in our DFT code, 3 runs (144 to 195 atoms): 367 to 703 s each on 16 vCPUs (AMD EPYC, Intel Xeon).", "r²SCAN single point in our DFT code (186 atoms): 2,400 s on 16 vCPUs (AMD EPYC).", "r²SCAN single point in our DFT code, 2 runs (144 to 195 atoms): 248 to 366 s each on 16 vCPUs (AMD EPYC, Intel Xeon)."]}